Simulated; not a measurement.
{"formula": "CeOI2", "space_group": "R3m", "property": "one free layer's structure and bands, and the energy to peel it off the crystal", "method": {"name": "r²SCAN+rVV10, with HSE06 for the gap that is marked so", "program": "dft", "known_error": "In our tests its exfoliation energies lay within the wide scatter of measurements for three crystals and 35% under the one measurement for a fourth, the gaps of 11 monolayers were on average a fifth narrower than tunnelling spectra give on a substrate (which itself narrows them), and the ionisation energies of three dichalcogenides were within 0.15 eV of the usual values on a substrate, so that with the narrow gaps their affinities came out 0.4 to 0.6 eV too large, while wide-gap BN's ionisation energy was 1.5 eV too small. Those tests were all without HSE06."}, "notes": ["The layer's other figures leave out spin–orbit coupling.", "The shortest contact between the crystal's layers is I–I.", "The layer was relaxed with about 14 Å of vacuum between its images, keeping its symmetry, and wasn't tested for distortions or unstable vibrations. Its cell is converged to about 0.3% by its stress, with any steps made between relaxations in fixed cells.", "The space group and the ground state are the bulk crystal's, as are the sizes of the errors in the later notes, though their warnings about the method hold for the layer too.", "The remaining notes are on the crystal's structure and ground state.", "With spin–orbit coupling a gap in r²SCAN+rVV10 is usually too narrow, so it needn't be nearer the real one than the gap without."], "caution": "Some of these results are doubtful; see the notes after them.", "values": {"exfoliation_energy_meV_per_Å2": 17.1, "exfoliation_energy_meV_per_atom": 57, "layer_band_gap_eV": 0.35, "layer_gap_is_direct": null, "layer_least_direct_gap_eV": 0.41, "layer_least_direct_gap_at": "Γ", "layer_band_gap_hse06_eV": 0.97, "layer_band_gap_with_spin_orbit_eV": 0.0, "layer_ionisation_energy_eV": 5.91, "layer_electron_affinity_eV": 5.56, "layer_magnetic_order": "none", "layer_thickness_between_outermost_nuclei_Å": 4.73, "layer_strain_when_freed_percent": 0.0, "layer_spacing_in_the_crystal_Å": 8.14, "shortest_contact_between_layers_Å": 4.11}, "structure": {"free_layer": {"layer_group_in_its_standard_setting": "p-6m2", "cell": {"a": 3.932, "b": 3.932, "gamma": 120.0}, "columns": ["element", "x", "y", "height_Å"], "atoms": [["Ce", 0.6667, 0.3333, 0.0], ["O", 0.0, 0.0, 0.0], ["I", 0.3333, 0.6667, -2.363], ["I", 0.3333, 0.6667, 2.363]], "relaxed_in": "r²SCAN+rVV10"}, "bulk_crystal": {"cell": {"a": 3.932, "c": 24.424}, "sites": [["Ce", "3a", 0, 0, 0], ["O", "3a", 0, 0, 0.3333], ["I", "3a", 0, 0, 0.57], ["I", "3a", 0, 0, 0.7633]], "relaxed_in": "r²SCAN+rVV10", "starting_structure": "a calculated one from the Alexandria database"}}, "ground_state": {"method": "r²SCAN+rVV10", "program": "dft", "energy_above_hull_meV_per_atom": 30, "magnetic_order": "none"}, "notes_on_the_results": {"notes": ["The layer's gap comes out indirect, with its valence top at Γ and its conduction bottom at a point 0.7 of the way from Γ to M, but by under 0.1 eV, too little for the method to settle.", "In HSE06, by the DFT code, at the same positions and without spin–orbit coupling, the layer's gap is 0.97 eV, direct or nearly so. The crystal's gap in HSE06 is 0.93 eV.", "In the DFT code's r²SCAN+rVV10, the layer's gap is none, or under 0.05 eV, with spin–orbit coupling and 0.35 eV without. The coupling may have inverted the bands, which wasn't tested.", "The remaining notes are on the crystal's structure and ground state.", "The crystal's relaxation began in space group Cm with 4 atoms in the primitive cell, and ended within 0.03 Å of the higher symmetry of space group R3m.", "In r²SCAN+rVV10, a gap as narrow as this crystal's is often half the real one, or less.", "Spin–orbit coupling takes the ground state's density of states at the Fermi level from 0.00 to 0.76 per eV per atom."]}, "run_times": {"this_property": ["r²SCAN+rVV10 single point, 5 runs (4 atoms): from 6 s (98 k-points, cell with vacuum) to 22 s (320 k-points) on 4 vCPUs (Intel Xeon), summing to 78 s.", "r²SCAN+rVV10 relaxation in a fixed cell, 2 runs (4 atoms, 64 k-points, cell with vacuum): 10 s (4 steps) and 23 s (3 steps) on 4 vCPUs (Intel Xeon).", "r²SCAN+rVV10 single point with band energies, 4 runs (4 atoms, 64 k-points, cell with vacuum): from 12 s (bands at 36 k-points) to 38 s (bands at 67 k-points) on 4 vCPUs (Intel Xeon), summing to 95 s.", "HSE06 single point with band energies, 2 runs (4 atoms): 79 s (98 k-points, bands at 1 k-point, cell with vacuum) and 83 s (147 k-points, bands at 2 k-points) on 16 vCPUs (Intel Xeon).", "HSE06 single point, 2 runs (4 atoms): 40 s (98 k-points, cell with vacuum) and 59 s (147 k-points) on 16 vCPUs (Intel Xeon).", "r²SCAN+rVV10+SOC single point with band energies (4 atoms, 98 k-points, bands at 10 k-points, cell with vacuum): 13 s on 4 vCPUs (Intel Xeon).", "Together these used 84 vCPU-minutes."]}}